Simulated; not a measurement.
{"formula": "CuP2", "space_group": "P2_1/c", "property": "orbital make-up of the electronic states", "method": {"name": "r²SCAN, with Löwdin's projections of the states", "program": "our DFT code", "known_error": "In our tests on 61 crystals, our DFT code and VASP agreed within 0.05 eV on a centre and 1 point on a share nine times in ten, but another choice of orbitals often changes a share by 10 to 60% of itself, and typically moves a centre by 0.1 eV, or by 0.3 for an early metal's d and 0.7 for a metal's p."}, "notes": ["Our DFT code projects the states on free atoms' orbitals, made orthogonal by Löwdin's method, and our own script averages over energy, so counts and shares are approximate.", "A shell's centre is the mean energy of the middle 80% of its filled states, over all its element's atoms, and its marks are the means around their 10% and 90% points. Its count includes its share of the bonds, so a formally empty shell has one too.", "Energies are from the valence-band top, and states are counted down to −12 eV, or −17 for P 3p. A shell may have gaps between its marks, so its centre is a mean and needn't be a level. Weight in a distant band can pull a mark far out, and the centre too.", "The shares of the highest filled and the lowest empty state are means over any states that are degenerate with them. Those within 0.3 eV can differ, since a flatter band nearby can outweigh that state.", "The rest of the states lies in shells that aren't named, such as most elements' outer s, or in no orbital, as between the atoms. Most metals' empty p shells aren't projected on, so their neighbours' counts and shares take in part of that weight."], "structure": {"cell": {"a": 5.769, "b": 4.792, "c": 7.507, "beta": 112.52}, "sites": [["Cu", "4e", 0.1459, 0.0399, 0.42], ["P", "4e", 0.2448, 0.7202, 0.6996], ["P", "4e", 0.4072, 0.1164, 0.0807]], "relaxed_in": "r²SCAN", "starting_structure": "a measured one from the Crystallography Open Database"}, "values": {"filled_shells": {"Cu 3d": {"electrons_per_atom": 9.7, "centre_eV": -2.95, "lower_mark_eV": -4.4, "upper_mark_eV": -1.7}, "P 3p": {"electrons_per_atom": 3.6, "centre_eV": -4.8, "lower_mark_eV": -10.0, "upper_mark_eV": -1.2}}, "shares_within_0.3_eV_of_the_valence_band_top_percent": {"P 3p": 57, "Cu 3d": 29, "the rest": 14}, "shares_within_0.3_eV_of_the_conduction_band_bottom_percent": {"P 3p": 61, "Cu 3d": 9, "the rest": 30}, "shares_of_the_highest_filled_state_percent": {"P 3p": 54, "Cu 3d": 28, "the rest": 18}, "shares_of_the_lowest_empty_state_percent": {"P 3p": 52, "Cu 3d": 10, "the rest": 38}}, "ground_state": {"method": "r²SCAN", "program": "our DFT code", "energy_above_hull_meV_per_atom": 0, "magnetic_order": "none"}, "notes_on_the_results": {"notes": ["The remaining notes are on the crystal's structure and ground state.", "At its size, the gap in r²SCAN is typically 20 to 40% too narrow, by our tests, and can be under half the real one."]}, "run_times": {"this_property": ["Our DFT code, r²SCAN single point with density of states (12 atoms, 120 k-points, 1,056-point k-mesh for the density of states): 19 s on 16 vCPUs (AMD EPYC)."]}}